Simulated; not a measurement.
{"material": "amorphous Zn₆₄Al₃₁In₅ oxide", "nominal_atomic_percent": {"Al": 14.22, "In": 2.29, "O": 54.13, "Zn": 29.36}, "how_its_cells_were_made": "The learned potential PET-MAD-S 1.6 cooled 6 melts of about 97 atoms (starting temperature 2900 to 3500 K) at 64 to 77 K/ps, with its pressure corrected to DFT's, to 45% of their starting temperature, and then to 300 K in a few ps. VASP, in r²SCAN+rVV10 without spin, then relaxed each glass's atoms and volume at 0 K. Springs kept the hot anions from pairing. So fast a quench leaves more disorder than a real glass has, and the composition may really crystallise or unmix.", "cell": "Number 5 of 6. One cell's values scatter about the glass's.", "atoms_in_the_cell": {"Al": 14, "In": 2, "O": 52, "Zn": 28}, "structure": {"method": "A learned potential's quench, last relaxed in r²SCAN+rVV10 by our DFT code.", "cubic_cell_side_angstrom": 10.497, "positions_angstrom": {"Al": [[7.31, 9.78, 2.19], [1.5, 5.98, 6.25], [2.31, 1.06, 4.97], [4.53, 7.67, 10.22], [4.8, 0.23, 0.96], [6.95, 8.59, 4.95], [7.1, 1.0, 6.34], [4.6, 4.79, 1.34], [0.68, 10.24, 10.48], [1.61, 4.46, 1.05], [8.62, 4.2, 4.29], [2.32, 3.14, 7.32], [6.72, 9.89, 9.35], [7.99, 4.69, 7.31]], "In": [[8.89, 4.54, 1.39], [8.82, 7.83, 10.23]], "O": [[7.61, 4.66, 5.6], [2.83, 10.39, 6.16], [7.94, 6.29, 7.98], [3.17, 4.39, 0.25], [6.05, 2.27, 5.61], [5.09, 6.15, 8.99], [1.84, 4.85, 7.63], [6.68, 8.47, 3.19], [4.88, 6.5, 1.15], [5.73, 3.71, 0.45], [3.55, 1.4, 0.78], [1.94, 5.4, 4.65], [1.41, 6.07, 1.67], [6.03, 0.63, 2.31], [7.08, 0.73, 8.08], [3.65, 7.71, 4.01], [7.46, 9.33, 0.49], [10.29, 6.27, 6.21], [0.78, 0.68, 1.47], [0.19, 4.16, 0.02], [1.02, 2.07, 7.85], [7.52, 3.67, 3.01], [6.77, 3.78, 8.26], [8.83, 10.46, 2.69], [5.87, 0.81, 10.19], [9.44, 3.81, 7.9], [6.48, 10.24, 5.29], [0.77, 0.48, 4.4], [0.17, 9.34, 7.15], [0.08, 7.06, 9.12], [6.02, 7.51, 5.93], [8.88, 0.96, 6.3], [3.8, 3.02, 8.2], [2.39, 2.73, 5.61], [4.62, 4.17, 2.98], [8.31, 2.64, 0.53], [3.48, 1.08, 3.68], [2.85, 7.25, 9.68], [1.9, 9.85, 9.34], [0.0, 8.76, 0.75], [4.4, 9.03, 1.01], [8.69, 8.42, 5.26], [8.01, 6.01, 0.33], [9.9, 3.18, 4.78], [9.52, 5.4, 3.29], [8.14, 8.89, 8.54], [1.64, 3.41, 2.42], [0.84, 8.23, 3.89], [9.86, 0.72, 9.74], [4.59, 4.79, 5.74], [5.49, 8.67, 9.07], [2.53, 7.35, 6.62]], "Zn": [[6.24, 7.36, 7.82], [9.22, 10.45, 8.04], [10.48, 5.26, 8.65], [0.22, 9.78, 2.84], [5.27, 3.48, 7.03], [3.34, 3.98, 4.39], [9.31, 1.18, 1.3], [5.25, 0.84, 4.26], [2.32, 1.62, 2.19], [4.34, 6.71, 5.59], [1.3, 7.38, 0.3], [9.92, 10.01, 5.37], [9.84, 7.05, 4.41], [6.59, 5.22, 9.74], [5.99, 4.08, 4.46], [2.33, 8.78, 5.2], [3.31, 5.44, 8.94], [10.19, 2.59, 9.38], [1.69, 0.19, 7.66], [9.25, 7.67, 7.19], [4.92, 7.89, 2.55], [7.01, 2.23, 9.42], [4.15, 2.63, 10.02], [2.12, 6.85, 3.21], [0.71, 4.14, 3.87], [1.69, 8.17, 8.26], [6.59, 2.48, 1.77], [10.08, 2.46, 6.48]]}}, "density": {"method": "The volume that VASP's r²SCAN+rVV10 gave after the learned potential's quench.", "known_error": "It was 4% from the measured density (root mean square) in 45 oxide glasses and dense films.", "g_per_cm3": 4.69}, "thermal_conductivity": {"method": "Calculated by the harmonic theory of Allen and Feldman, in r²SCAN+rVV10 without spin, by our plane-wave PAW DFT code. That relaxed the cell's atoms again at its volume, to 0.003 eV/Å, and found its force constants by perturbation theory, at 500 eV and Γ. They were interpolated to 4×4×4 wavevectors, with the long-ranged forces of the Born charges. A mode's diffusivity sums its couplings to the others by the heat flux, and we gave that sum's delta function a Gaussian's standard deviation of 1.2 meV, which is four spacings of the lower half of the modes. The modes have Bose–Einstein statistics, and the structure is frozen at every temperature. Anharmonicity, the long free paths of sound waves, any electrons' heat and a film's interfaces are left out.", "known_error": "It usually reads low, and it failed its check on films. For about 55 bulk oxide glasses at room temperature, it gave a median 0.8 of the measured value, and 0.65 to 1.1 for eight in ten. About a quarter of those were measured as diffusivities, which we multiplied by our own heat capacities. For 19 oxide and nitride films the median was 0.8 too, but that range was 0.5 to 1.6, and it predicted the changes between one laboratory's films no better than assuming none. In–Zn and In–Ga–Zn oxides read 0.45 to 0.75, and no oxide of Hf or Zr could be checked. Other temperatures are nearly unchecked, and the cold values can be much lower still, as Si₃N₄'s was at 100 K.", "at_300_k_w_per_m_k": 0.764, "along_x_y_and_z_at_300_k_w_per_m_k": [0.738, 0.763, 0.791], "by_temperature_w_per_m_k": {"100 K": 0.429, "150 K": 0.564, "200 K": 0.656, "250 K": 0.719, "300 K": 0.764, "400 K": 0.819, "500 K": 0.85, "600 K": 0.869}}, "dielectric_response": {"method": "Perturbation theory in r²SCAN+rVV10 by our DFT code, on a shifted 2×2×2 mesh, with the ions' part from the harmonic modes at Γ. One soft mode can dominate that part in a cell.", "known_error": "These weren't themselves checked against measurements. In 356 oxide cells both constants were a median 2% above those of a method in VASP, whose static constant erred by about 25% against measured oxides. That one was 1.6 to 1.8 times too high for five of nine films with much La or Zr, and only 0.4 to 0.6 of the four highest measured constants, those of Nb₂O₅, SrTa₂O₆, LaLuO₃ and a bismuth borate.", "electronic_dielectric_constant": 3.51, "static_dielectric_constant": 11.0, "mean_born_charges_e": {"Al": 2.62, "In": 3.12, "O": -1.95, "Zn": 2.08}}, "run_times": ["r²SCAN+rVV10 relaxation, perturbation theory with a field and Allen–Feldman sums in our DFT code (96 atoms): 442 s on 16 vCPUs (AMD EPYC)."]}